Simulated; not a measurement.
{"material": "amorphous P₁₀Te₉₀", "nominal_atomic_percent": {"P": 10.0, "Te": 90.0}, "how_its_cells_were_made": "A learned potential (a NEP) cooled 6 melts of about 100 atoms (starting temperature 1200 K) at 0.7 to 2.1 K/ps, under 0.3 GPa, and another, PET-MAD, annealed them. VASP, in r²SCAN+rVV10 without spin, then relaxed each glass's atoms and volume at 0 K. The melts were cooled under a load, which was chosen to bring six trial glasses near their measured densities. So fast a quench leaves more disorder than a real glass has, and the composition may really crystallise or unmix.", "cell": "Number 5 of 6. One cell's values scatter about the glass's.", "atoms_in_the_cell": {"P": 10, "Te": 90}, "structure": {"method": "A learned potential's quench, last relaxed in r²SCAN+rVV10 by our DFT code.", "cubic_cell_side_angstrom": 15.218, "positions_angstrom": {"P": [[11.69, 5.6, 14.63], [13.94, 8.64, 1.24], [13.87, 6.09, 12.16], [14.62, 3.69, 14.06], [13.92, 10.24, 14.94], [13.9, 5.8, 14.43], [11.85, 3.61, 12.11], [11.68, 5.82, 11.76], [11.48, 3.44, 14.3], [14.1, 3.81, 11.93]], "Te": [[9.39, 3.16, 5.91], [5.66, 2.52, 14.22], [11.29, 5.76, 1.9], [6.19, 11.75, 14.65], [6.1, 2.24, 11.0], [12.51, 6.66, 5.89], [1.71, 7.7, 13.96], [2.7, 5.04, 5.52], [11.58, 10.19, 5.64], [4.44, 11.74, 1.79], [8.13, 5.61, 11.92], [14.8, 10.39, 10.88], [12.31, 11.73, 9.02], [2.05, 14.85, 14.27], [2.32, 14.33, 8.11], [9.53, 9.17, 13.92], [2.19, 0.37, 11.62], [0.22, 5.36, 8.81], [14.22, 14.66, 11.33], [3.31, 1.71, 8.31], [4.02, 8.76, 4.74], [6.2, 14.76, 14.48], [7.59, 7.32, 14.75], [13.85, 13.89, 5.21], [12.68, 1.17, 4.38], [10.49, 12.78, 7.1], [2.97, 2.2, 5.4], [7.0, 11.96, 5.13], [8.84, 2.91, 1.79], [2.44, 8.92, 8.05], [2.41, 3.21, 11.31], [5.37, 5.05, 11.49], [8.61, 10.34, 11.61], [4.31, 11.54, 12.56], [11.5, 1.09, 9.53], [5.09, 11.74, 7.2], [14.96, 13.5, 1.49], [1.9, 4.26, 13.82], [8.75, 3.04, 10.81], [8.59, 5.6, 4.27], [5.54, 5.55, 2.1], [8.89, 3.17, 14.25], [11.99, 8.57, 9.37], [3.84, 14.46, 2.01], [5.85, 8.09, 8.45], [11.44, 12.01, 2.34], [12.95, 9.1, 12.98], [8.26, 14.47, 12.65], [5.24, 8.06, 11.46], [12.14, 5.71, 9.24], [4.78, 7.8, 14.41], [14.43, 10.34, 5.5], [1.07, 11.31, 8.5], [14.72, 14.57, 8.07], [11.53, 8.68, 1.93], [12.2, 1.3, 1.68], [1.26, 10.32, 14.85], [14.33, 5.25, 2.2], [0.61, 12.59, 12.45], [5.74, 2.7, 1.85], [8.91, 0.34, 5.0], [0.18, 10.01, 2.82], [15.07, 7.83, 6.9], [14.71, 0.86, 0.36], [13.76, 4.44, 4.84], [9.28, 14.94, 8.64], [4.9, 14.32, 4.76], [6.72, 5.58, 8.0], [6.28, 1.41, 5.36], [5.54, 8.63, 2.43], [8.67, 12.14, 2.33], [12.45, 2.64, 7.41], [8.64, 15.07, 2.24], [8.36, 8.5, 3.29], [11.78, 13.22, 11.34], [9.19, 8.6, 9.5], [2.67, 2.56, 2.36], [7.03, 12.41, 9.13], [1.09, 14.21, 3.8], [11.81, 12.63, 14.81], [2.99, 5.56, 8.23], [15.13, 2.43, 8.21], [8.45, 9.56, 5.83], [2.37, 8.23, 11.16], [9.58, 6.07, 6.89], [10.52, 15.05, 14.21], [2.95, 11.32, 4.54], [5.76, 5.44, 5.01], [1.97, 5.22, 2.11], [5.12, 13.5, 10.84]]}}, "density": {"method": "The volume that VASP's r²SCAN+rVV10 gave after the learned potential's quench.", "known_error": "It was about 4% under the measured density in 32 chalcogenide glasses and films.", "g_per_cm3": 5.56}, "thermal_conductivity": {"method": "Calculated by the harmonic theory of Allen and Feldman, in r²SCAN+rVV10 without spin, by our plane-wave PAW DFT code. That relaxed the cell's atoms again at its volume, to 0.003 eV/Å, and found its force constants by perturbation theory, at 300 eV and Γ. They were interpolated to 4×4×4 wavevectors. The long-ranged forces of the Born charges are left out in this cell, where the filled and empty levels at that k-point, which may be a defect's, lie within 0.5 eV, and the levels there are smeared by 0.05 eV. A mode's diffusivity sums its couplings to the others by the heat flux, and we gave that sum's delta function a Gaussian's standard deviation of 0.26 meV, which is four spacings of the lower half of the modes. The modes have Bose–Einstein statistics, and the structure is frozen at every temperature. Anharmonicity, the long free paths of sound waves, any electrons' heat and a film's interfaces are left out.", "known_error": "It usually reads low, and it failed its check on changes. For about 35 chalcogenide glasses and films at room temperature, it gave a median of about 0.75 of the measured value, and 0.6 to 1.15 for eight in ten. Most bulk selenides read about 0.7, as did Ge₂Sb₂Te₅, the best-measured film, while one laboratory's films and two Te-rich glasses mostly read high. It followed the changes among bulk Ge–Ga–Se glasses, but among like tellurides it did worse than assuming none. Other temperatures are unchecked, and many such glasses soften or crystallise below 600 K.", "cautions": ["Some of these results are doubtful; see the notes after them."], "at_300_k_w_per_m_k": 0.155, "along_x_y_and_z_at_300_k_w_per_m_k": [0.15, 0.164, 0.152], "by_temperature_w_per_m_k": {"100 K": 0.147, "150 K": 0.152, "200 K": 0.154, "250 K": 0.155, "300 K": 0.155, "400 K": 0.156, "500 K": 0.156, "600 K": 0.156}, "notes_on_the_results": {"cautions": ["In this cell, some interpolated modes away from Γ are imaginary, and are left out."]}}, "notes_on_the_results": {"remarks": ["2 of the 6 melts showed Bragg peaks at first, and ended amorphous only when cooled again, faster."]}, "run_times": ["r²SCAN+rVV10 relaxation, perturbation theory and Allen–Feldman sums in our DFT code (100 atoms): 3,065 s on 16 vCPUs (AMD EPYC)."]}